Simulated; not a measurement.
{"formula": "BaGeB2S6", "space_group": "P1", "property": "Seebeck coefficient against doping and temperature", "of": {"carriers": "holes"}, "method": {"name": "Boltzmann equation at a constant relaxation time, on r²SCAN's bands with spin–orbit coupling", "program": "The DFT code and BoltzTraP2 26.3.1", "known_error": "In our only tests with gaps over 1 eV in r²SCAN, on three oxides and TiCoSb, whose gaps reach 2.2 eV, it fell short of all 14 measured coefficients, typically by a third."}, "notes": ["BoltzTraP2 interpolated the bands from 531 k-points that symmetry leaves distinct, and misses further points near the edges by about 1 meV.", "Each mass is that of one parabolic band with as many holes and the same conductivity or Seebeck coefficient.", "The values without an axis are for grains of all orientations side by side. In so low a symmetry the axes are the conductivity's principal ones, which are found anew at each doping and temperature.", "While one sign of carrier conducts, the coefficient depends on how the relaxation time changes with energy, and not on its length. The second set of values has scattering in proportion to the density of states, which in doped crystals missed measurements by more, nearly always falling short, and sometimes had the wrong sign.", "Doping only moves the Fermi level in the static crystal's bands, which is crude at 10²¹ per cm³. Phonon drag and polarons are left out, and whether the crystal can be so doped or so heated isn't calculated.", "The remaining notes are on the crystal's structure and ground state.", "The gap in r²SCAN is typically 20 to 30% too narrow, by our tests."], "caution": "Some of these results are doubtful; see the notes after them.", "values": {"net_doping_per_cm3": [1e+18, 1e+19, 1e+20, 1e+21], "seebeck_coefficient_microvolt_per_K": {"300 K": [720, 522, 325, 134], "600 K": [773, 575, 376, 176], "900 K": [799, 600, 402, 202]}, "seebeck_coefficient_with_scattering_by_density_of_states_microvolt_per_K": {"300 K": [657, 459, 267, 100], "600 K": [744, 546, 349, 157], "900 K": [784, 586, 388, 192]}, "seebeck_coefficient_by_axis_microvolt_per_K": {"best conducting": {"300 K": [722, 524, 326, 132], "600 K": [769, 571, 372, 171], "900 K": [791, 593, 394, 192]}, "second": {"300 K": [720, 522, 325, 142], "600 K": [783, 585, 387, 188], "900 K": [812, 613, 415, 216]}, "third": {"300 K": [709, 511, 314, 129], "600 K": [774, 576, 378, 181], "900 K": [812, 614, 416, 219]}}, "conductivity_over_relaxation_time_1e18_per_ohm_m_s": {"300 K": [0.012, 0.12, 1.2, 11], "600 K": [0.0086, 0.086, 0.86, 7.8], "900 K": [0.0065, 0.065, 0.65, 6.0]}, "conductivity_over_relaxation_time_by_axis_1e18_per_ohm_m_s": {"best conducting": {"300 K": [0.024, 0.24, 2.3, 21], "600 K": [0.017, 0.17, 1.7, 15], "900 K": [0.012, 0.12, 1.2, 11]}, "second": {"300 K": [0.0079, 0.079, 0.78, 6.9], "600 K": [0.006, 0.06, 0.59, 5.5], "900 K": [0.0048, 0.048, 0.48, 4.4]}, "third": {"300 K": [0.0045, 0.045, 0.44, 3.7], "600 K": [0.0031, 0.031, 0.31, 2.7], "900 K": [0.0024, 0.024, 0.24, 2.2]}}, "fermi_level_below_the_valence_band_top_eV": {"300 K": [-0.15, -0.09, -0.03, 0.05], "600 K": [-0.36, -0.24, -0.12, 0.01], "900 K": [-0.59, -0.41, -0.23, -0.04]}, "conductivity_mass_in_electron_masses": {"300 K": [2.3, 2.3, 2.4, 2.7], "600 K": [3.3, 3.3, 3.3, 3.6], "900 K": [4.3, 4.3, 4.3, 4.7]}, "seebeck_mass_in_electron_masses": {"300 K": [5.8, 5.8, 5.8, 5.2], "600 K": [4.4, 4.4, 4.3, 3.9], "900 K": [3.5, 3.5, 3.5, 3.2]}, "highest_power_factor_over_relaxation_time_1e10_W_per_m_K2_s": {"300 K": 21, "600 K": 24, "900 K": 24}, "doping_at_that_power_factor_per_cm3": {"300 K": 6e+20, "600 K": 8e+20, "900 K": 1e+21}, "seebeck_coefficient_at_that_power_factor_microvolt_per_K": {"300 K": 177, "600 K": 193, "900 K": 202}, "gap_of_these_bands_eV": 2.88}, "structure": {"cell": {"a": 5.808, "b": 5.972, "c": 6.098, "alpha": 103.01, "beta": 98.23, "gamma": 100.74}, "sites": [["Ba", "1a", 0, 0, 0], ["Ge", "1a", 0.5357, 0.7843, 0.3986], ["B", "1a", 0.3787, 0.5214, 0.799], ["B", "1a", 0.8047, 0.3826, 0.5618], ["S", "1a", 0.108, 0.2837, 0.5994], ["S", "1a", 0.2628, 0.562, 0.0903], ["S", "1a", 0.4233, 0.8278, 0.7372], ["S", "1a", 0.6011, 0.1292, 0.3068], ["S", "1a", 0.6758, 0.4229, 0.8352], ["S", "1a", 0.8702, 0.6635, 0.451]], "relaxed_in": "r²SCAN", "starting_structure": "a guess, made by putting other elements into another crystal's structure, and relaxing or resizing it with learned potentials"}, "ground_state": {"method": "r²SCAN", "program": "dft", "energy_above_hull_meV_per_atom": 0, "magnetic_order": "none"}, "notes_on_the_results": {"notes": ["The bands have a gap of 2.88 eV, against a gap of 2.89 eV without spin–orbit coupling.", "Within 0.3 eV of their top, the valence bands have maxima at a point near k = (0.29, 0.22, 0.27) (2 valleys), at a point near k = (−0.32, 0.08, 0.25) (2 valleys, in one spin–orbit branch, 0.01 eV lower), at Γ (one valley, 0.22 eV lower), at a point near k = (0.25, −0.04, 0.37) (2 valleys, in one spin–orbit branch, 0.25 eV lower) and further off at other points. Here k is in the reciprocal axes of the conventional cell. Valleys with a barrier of under 15 meV between them count as one. Where the coupling parts the spins, a valley that is named for a point may lie beside it.", "The highest power factor is sought among the dopings of 10¹⁷ to 10²¹ per cm³ that give the coefficient the carriers' own sign, and leave the Fermi level within 0.5 eV of the gap. At 900 K it is still rising at one of those limits."]}, "run_times": {"this_property": ["r²SCAN+SOC single point with band energies, 3 runs (10 atoms, 48 k-points): from 29 s (bands at 106 k-points) to 67 s (bands at 312 k-points) on 16 vCPUs (AMD EPYC), summing to 2.2 min.", "BoltzTraP2, band interpolation and Boltzmann transport (10 atoms, 16 bands, 531 irreducible k-points): 12 s on 4 vCPUs (Intel Xeon).", "BoltzTraP2, band interpolation and search for valleys (10 atoms, 16 bands, 531 irreducible k-points): 7 s on 4 vCPUs (Intel Xeon).", "Together these used 37 vCPU-minutes."]}}